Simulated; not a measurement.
{"formula": "ZrTa2Tc3", "space_group": "P4/mmm", "property": "orbital make-up of the electronic states", "method": {"name": "r²SCAN, with Löwdin's projections of the states", "program": "our DFT code", "known_error": "In our tests on 61 crystals, our DFT code and VASP agreed within 0.05 eV on a centre and 1 point on a share nine times in ten, but another choice of orbitals often changes a share by 10 to 60% of itself, and typically moves a centre by 0.1 eV, or by 0.3 for an early metal's d and 0.7 for a metal's p."}, "notes": ["Our DFT code projects the states on free atoms' orbitals, made orthogonal by Löwdin's method, and our own script averages over energy, so counts and shares are approximate.", "A shell's centre is the mean energy of the middle 80% of its filled states, over all its element's atoms, and its marks are the means around their 10% and 90% points. Its count includes its share of the bonds, so a formally empty shell has one too.", "Energies are from the Fermi level, and states are counted down to −12 eV, or −17 for Zr 4d and Ta 5d. A shell may have gaps between its marks, so its centre is a mean and needn't be a level. Weight in a distant band can pull a mark far out, and the centre too.", "Densities of states are of both spins, and are converged to about 5%, except beside narrow peaks and in dips. Those at the Fermi level are averaged over about 0.1 eV, so beside a steep edge they take in its tail.", "The rest of the states lies in shells that aren't named, such as most elements' outer s, or in no orbital, as between the atoms. Most metals' empty p shells aren't projected on, so their neighbours' counts and shares take in part of that weight.", "These states are calculated without spin–orbit coupling, which would split Ta 5d."], "structure": {"cell": {"a": 3.197, "c": 9.657}, "sites": [["Zr", "1a", 0, 0, 0], ["Ta", "2g", 0, 0, 0.335], ["Tc", "1d", 0.5, 0.5, 0.5], ["Tc", "2h", 0.5, 0.5, 0.1766]], "relaxed_in": "r²SCAN", "starting_structure": "a calculated one from the Open Quantum Materials Database"}, "values": {"filled_shells": {"Zr 4d": {"electrons_per_atom": 3.1, "centre_eV": -2.14, "lower_mark_eV": -3.9, "upper_mark_eV": -0.7}, "Ta 5d": {"electrons_per_atom": 3.8, "centre_eV": -2.66, "lower_mark_eV": -4.4, "upper_mark_eV": -0.9}, "Tc 4d": {"electrons_per_atom": 6.2, "centre_eV": -2.21, "lower_mark_eV": -4.1, "upper_mark_eV": -0.7}}, "states_at_the_fermi_level_per_eV_per_atom": 0.46, "mean_states_per_eV_per_atom_in_ranges_from_the_fermi_level": {"−1.5 to 0 eV": 1.14, "−0.3 to 0 eV": 0.72, "0 to 0.3 eV": 0.31, "0 to 1.5 eV": 0.3}, "shares_at_the_fermi_level_percent": {"Tc 4d": 60, "Ta 5d": 14, "Zr 4d": 8, "the rest": 18}, "states_at_the_fermi_level_per_eV_per_atom_of_its_element": {"Zr 4d": 0.21, "Ta 5d": 0.19, "Tc 4d": 0.56}}, "ground_state": {"method": "r²SCAN", "program": "our DFT code", "energy_above_hull_meV_per_atom": 0, "magnetic_order": "none"}, "notes_on_the_results": {"notes": ["Within 1.5 eV of the Fermi level the density of states, per eV and atom and averaged over about 0.1 eV, is highest (1.73) at −1.35 eV. It stays above half of that from −2.93 to −0.68 eV, which reaches beyond those 1.5 eV. Within 1.5 eV of the Fermi level it is lowest (0.23) at +0.70 eV."]}, "run_times": {"this_property": ["Our DFT code, r²SCAN single point with density of states (6 atoms, 484 k-points, 3,087-point k-mesh for the density of states): 42 s on 4 vCPUs (Intel Xeon)."]}}